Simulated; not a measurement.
{"formula": "Ba8P4OF2", "space_group": "I4/mmm", "property": "Bader charges", "method": {"name": "r²SCAN+rVV10, with Bader's analysis of the density", "program": "our DFT code", "known_error": "In our tests on over 100 crystals, our DFT code's and VASP's mean charges of an element differed by 0.01 e in the median, and by about 0.3 e at most, in perchlorates, where our DFT code's match a calculation with all the electrons."}, "notes": ["Sites are numbered by element in the order of the structure's list, and are given only where an element's atoms differ by 0.05 e or more.", "A Bader charge is not an oxidation state: in a salt it's usually smaller, and in an alloy it also counts how the atoms share the space.", "Our own script averages the atoms' charges, and gives any maximum of the density on a bond between two like atoms of a non-metal or metalloid to those atoms."], "caution": "The crystal's structure or ground state is in some doubt; see the notes after the results.", "values": {"mean_charges_e": {"Ba": 1.38, "P": -1.95, "O": -1.47, "F": -0.88}, "charges_of_unlike_sites_e": {"Ba1": 1.33, "Ba2": 1.45, "Ba3": 1.35, "Ba4": 1.39}, "mean_basin_volumes_Å3": {"Ba": 28.0, "P": 45.8, "O": 15.1, "F": 12.8}}, "structure": {"cell": {"a": 5.038, "c": 35.313}, "sites": [["Ba", "4c", 0, 0.5, 0], ["Ba", "4d", 0, 0.5, 0.25], ["Ba", "4e", 0, 0, 0.0861], ["Ba", "4e", 0, 0, 0.3457], ["P", "4e", 0, 0, 0.1788], ["P", "4e", 0, 0, 0.4352], ["O", "2a", 0, 0, 0], ["F", "4e", 0, 0, 0.2733]], "relaxed_in": "r²SCAN+rVV10", "starting_structure": "a calculated one from the Open Quantum Materials Database"}, "ground_state": {"method": "r²SCAN+rVV10", "program": "our DFT code", "energy_above_hull_meV_per_atom": 53, "magnetic_order": "none"}, "notes_on_the_results": {"notes": ["The remaining notes are on the crystal's structure and ground state.", "At its size, the gap in r²SCAN+rVV10 is typically 20 to 40% too narrow, by our tests, and can be under half the real one."]}, "run_times": {"this_property": ["Our DFT code, r²SCAN+rVV10 single point with Bader charges (15 atoms, 128 k-points): 49 s on 4 vCPUs (AMD EPYC)."]}}